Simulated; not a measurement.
{"formula": "VNi6Rh2", "space_group": "C2/m", "property": "relaxed structure and formation energy", "method": {"name": "r²SCAN", "program": "dft", "known_error": "On magnetic metals in our tests, it missed measured formation enthalpies by 0.08 eV per atom and volumes by 2% on average. Its competing phases and elements may have used any of our builds. Put on one zero, their energies agreed within 0.13 meV per atom in nine of ten, but about one magnetic run in fifty ended in another state."}, "notes": ["A learned potential took the relaxation's first steps, and DFT finished it. No distortion of lower symmetry was looked for, except any that an order of spins or orbitals brings, so the crystal may be unstable against one.", "The hull is built from a list of measured and predicted phases of these elements, in the same method. Most of those were relaxed by a learned potential and then loosely by DFT, which in a few left the potential's cell as it was.", "In our tests the cohesive energies of 22 transition metals missed by 0.4 eV per atom on average, and a compound carries its elements' errors in proportion.", "The states at the Fermi level are averaged over about 0.1 eV.", "A label such as Ni1 counts that element's sites, in the structure's order.", "The formation energy is relative to bcc V, ferromagnetic fcc Ni and fcc Rh.", "Our list of phases has no other structure of this formula, so none was compared.", "r²SCAN can give a metal moments that are too large, or that the real one lacks, and can choose the wrong order."], "structure": {"cell": {"a": 8.179, "b": 3.52, "c": 7.679, "beta": 109.74}, "sites": [["V", "2a", 0, 0, 0], ["Ni", "4i", 0.0039, 0, 0.665], ["Ni", "4i", 0.3322, 0, 0.1124], ["Ni", "4i", 0.3398, 0, 0.451], ["Rh", "4i", 0.3373, 0, 0.7779]], "relaxed_in": "r²SCAN", "before_relaxation": {"source": "a calculated one from the Alexandria database", "space_group": "C2/m", "cell": {"a": 8.214, "b": 3.58, "c": 7.73, "beta": 109.36}, "sites": [["V", "2a", 0, 0, 0], ["Ni", "4i", 0.0029, 0, 0.665], ["Ni", "4i", 0.3327, 0, 0.1127], ["Ni", "4i", 0.3388, 0, 0.4501], ["Rh", "4i", 0.3368, 0, 0.779]]}}, "values": {"formation_energy_eV_per_atom": -0.104, "energy_above_hull_meV_per_atom": 55, "cohesive_energy_eV_per_atom": 4.93, "band_gap_eV": 0.0, "states_at_fermi_level_per_eV_per_atom": 0.93, "unenhanced_sommerfeld_coefficient_mJ_per_K2_per_mol_of_atoms": 2.19, "density_g_per_cm3": 9.72, "volume_Å3_per_atom": 11.56, "magnetic_order": "ferrimagnetic", "kind_of_order_is_decided_in_this_method": true, "net_moment_μB_per_formula_unit": 4.19, "dimensions_of_bonding": 3, "is_polar": false, "nearest_neighbours_Å": {"Ni–Ni": 2.47, "V–Rh": 2.5}, "neighbours": {"V": "4 Rh at 2.50 Å and 8 Ni (6 at 2.56 and 2 at 2.58 Å) [cuboctahedron]", "Ni1": "8 Ni at 2.47 to 2.65 Å, 3 Rh (2 at 2.55 and 1 at 2.57 Å) and 1 V at 2.58 Å [cuboctahedron]", "Ni2": "5 Ni (2 at 2.50, 2 at 2.51 and 1 at 2.58 Å), 4 Rh (3 at 2.55 and 1 at 2.58 Å) and 3 V at 2.56 Å [cuboctahedron]", "Ni3": "9 Ni at 2.47 to 2.65 Å and 3 Rh (1 at 2.52 and 2 at 2.56 Å) [cuboctahedron]", "Rh": "2 V at 2.50 Å and 10 Ni at 2.52 to 2.58 Å [cuboctahedron]"}, "shortest_distances_of_other_pairs_Å": {"V–V": 3.52, "Rh–Rh": 3.52}, "lowest_mixture_of_other_formulas": [{"formula": "Ni", "share_of_atoms": 0.556}, {"formula": "VRh3", "space_group": "P6_3/mmc", "share_of_atoms": 0.296, "formation_energy_eV_per_atom": -0.424, "structure_is_from": "the Materials Project"}, {"formula": "VNi3", "space_group": "I4/mmm", "share_of_atoms": 0.148, "formation_energy_eV_per_atom": -0.223, "structure_is_from": "the Materials Project"}], "energy_above_that_mixture_meV_per_atom": 55}, "notes_on_the_results": {"notes": ["The VRh₃ in the mixture lies 9 meV per atom below a measured form, which is in space group Pm-3m (COD 1523066)."]}, "run_times": {"relaxation_and_ground_state": ["The learned potential PET-OMat, first guess at the structure, which DFT may not use (9 atoms): 7 s on 4 vCPUs (AMD EPYC).", "r²SCAN single point (9 atoms, 98 k-points, spin-polarised): 72 s on 4 vCPUs (Intel Xeon).", "r²SCAN relaxation, 2 runs (spin-polarised, 6 steps): 33 s (9 atoms, 384 k-points) and 92 s (18 atoms, 200 k-points) on 16 vCPUs (Intel Xeon).", "r²SCAN single point, 27 runs (9 atoms, 320 k-points, light settings): from 16 s to 97 s (spin-polarised) on 4 vCPUs (Intel Xeon), summing to 22 min.", "r²SCAN single point, 25 runs (spin-polarised): from 7 s (9 atoms, 400 k-points, light settings) to 50 s (18 atoms, 200 k-points, light settings) on 16 vCPUs, summing to 11 min.", "r²SCAN single point with band energies, 2 runs (9 atoms, 864 k-points, bands at 258 k-points, spin-polarised): 24 to 62 s each on 16 vCPUs.", "Together these used 5.4 vCPU-hours."]}}